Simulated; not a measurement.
{"formula": "CuIrTaO6", "space_group": "P4_2nm", "property": "band gap", "method": {"name": "HSE06, without phonons or spin–orbit coupling", "program": "The DFT code (and the DFT code for the ground state's spin–orbit coupling)", "known_error": "In our tests on 44 magnetic insulators of 3d metals, HSE06 missed the measured gap, mostly an edge of absorption, by 0.7 eV on average, and was usually too wide."}, "notes": ["Whether the gap is direct is judged in the zone of the magnetic cell, which is twice as large as the crystal's primitive cell and folds its bands.", "Spin–orbit coupling, which is left out, may change this gap.", "An atomic sphere holds only a third to three quarters of a 4d or 5d ion's spin.", "The remaining notes are on the crystal's structure and ground state.", "r²SCAN binds monovalent Cu in oxides too weakly against divalent Cu and the metal, by about 0.1 eV for each Cu atom in our test against measurement. So it makes Cu₂O unstable against CuO and Cu, though the real one is stable.", "The magnetic orders were compared without spin–orbit coupling, which is strong on Ir, and can change which is lowest.", "r²SCAN can choose the wrong magnetic order, or give one to a crystal that really has none."], "caution": "Some of these results are doubtful; see the notes after them.", "values": {"band_gap_eV": 1.49, "gap_type": "indirect, but nearly direct", "least_direct_gap_eV": 1.51, "band_gap_with_spin_orbit_eV": null, "sizes_of_the_largest_moments_within_atomic_spheres_μB": {"Ir": 0.81, "Cu": 0.79, "O": 0.22}}, "structure": {"cell": {"a": 4.602, "c": 9.23}, "sites": [["Cu", "2a", 0, 0, 0], ["Ir", "2a", 0, 0, 0.3371], ["Ta", "2a", 0, 0, 0.6656], ["O", "4c", 0.1986, 0.1986, 0.5041], ["O", "4c", 0.1981, 0.1981, 0.1764], ["O", "4c", 0.2064, 0.2064, 0.8279]], "relaxed_in": "r²SCAN", "starting_structure": "a calculated one from the Alexandria database"}, "ground_state": {"method": "r²SCAN", "program": "The DFT code, and the DFT code for spin–orbit coupling, in r²SCAN's locally collinear form", "energy_above_hull_meV_per_atom": 72, "band_gap_eV": 0.3, "band_gap_with_spin_orbit_eV": 0.27, "magnetic_order": "antiferromagnetic"}, "notes_on_the_results": {"notes": ["HSE06 can hold up moments and open a false gap in a compound of a 4d or 5d metal that is really a metal, as many ruthenates and molybdates are.", "HSE06 with spin–orbit coupling isn't set up here for magnets. The change that the coupling makes in r²SCAN would leave a gap of 1.44 eV, but what it does to this partly filled shell there needn't hold in HSE06.", "The remaining notes are on the crystal's structure and ground state.", "In its magnetic order, a distortion strains the crystal by up to 0.5% and shifts atoms by up to 0.05 Å, which is averaged out in the structure that is given.", "The two runs' gaps are 0.27 eV with the coupling and 0.32 eV without it. The gap with the coupling is given as it stands, so its difference from the ground state's own gap includes the change of PAW data. The spins' common axis was held where it started, and another may be lower in energy.", "With spin–orbit coupling, Ir's spin density can point many ways within each atom, and r²SCAN has no unique form for that. The run with it takes the locally collinear form, which follows the spin's direction at each point. The gap and Ir's spin can depend strongly on that choice, and on the code. The projected form, which is the DFT code's default and takes only the spin along one axis, tends to give narrower gaps, and the multicollinear form wider ones. None is known to be the most accurate."]}, "run_times": {"this_property": ["HSE06 single point with band energies, 4 runs (36 atoms, 20 k-points, spin-polarised): from 2.0 min (bands at 10 k-points) to 6.4 min (bands at 17 k-points) on 16 vCPUs, summing to 16 min."]}}